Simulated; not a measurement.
{"formula": "Y5V2O12", "space_group": "P-1", "property": "magnetic ground state among collinear orders", "method": {"name": "r²SCAN+U (U = 1 eV on V)", "program": "dft", "known_error": "On oxides and halides with a U in our tests, it told rightly whether a magnet has a net moment or is an antiferromagnet in 158 of 184, missed measured ordered moments by 0.3 μB on average, and gave an order to 10 of 11 that really have none. Its competing phases and elements may have used one too. Put on one zero, their energies agreed within 0.13 meV per atom in nine of ten, but about one magnetic run in fifty ended in another state."}, "notes": ["The moments are spins alone, and a site's is that within a sphere whose radius is about 0.4 of its atom's shortest bond.", "A U can give moments to a compound with one d electron that really has none, as it does the metal SrVO₃, and VO₂, whose ions really pair."], "caution": "Some of these results are doubtful; see the notes after them.", "structure": {"cell": {"a": 5.757, "b": 6.701, "c": 7.269, "alpha": 105.66, "beta": 90.28, "gamma": 115.27}, "sites": [["Y", "1a", 0, 0, 0], ["Y", "2i", 0.3083, 0.6127, 0.1416], ["Y", "2i", 0.3075, 0.6197, 0.6693], ["V", "2i", 0.2328, 0.0003, 0.4783], ["O", "2i", 0.0036, 0.0021, 0.6847], ["O", "2i", 0.095, 0.6911, 0.9218], ["O", "2i", 0.1015, 0.6855, 0.4249], ["O", "2i", 0.4044, 0.3067, 0.076], ["O", "2i", 0.4157, 0.3159, 0.5802], ["O", "2i", 0.4857, 0.9999, 0.3182]], "relaxed_in": "r²SCAN+U (U = 1 eV on V)", "starting_structure": "a calculated one from the Alexandria database"}, "values": {"magnetic_order": "antiferromagnetic", "kind_of_order_is_decided_in_this_method": true, "net_moment_μB_per_formula_unit": 0.0, "site_moments_μB": {"V": [0.4, -0.4]}, "list_of_orders": [{"order": "spins opposed in none of the V–V pairs at 2.66 Å, none at 3.07 Å, none at 6.07 Å and all at 7.27 Å", "energy_meV_per_magnetic_atom": -0.9}, {"order": "spins opposed in none of the V–V pairs at 2.66 Å, none at 3.07 Å, all at 6.07 Å and all at 7.27 Å", "energy_meV_per_magnetic_atom": -0.8}, {"order": "parallel spins", "energy_meV_per_magnetic_atom": 0}, {"order": "spins opposed in none of the V–V pairs at 2.66 Å, none at 3.07 Å, all at 6.07 Å and none at 7.27 Å", "energy_meV_per_magnetic_atom": 0.0}, {"order": "the ground state's order (spins opposed in none of the V–V pairs at 2.66 Å, all at 3.07 Å, half at 6.07 Å and all at 7.27 Å)", "energy_meV_per_magnetic_atom": 0.7}, {"order": "spins opposed in all of the V–V pairs at 2.66 Å, all at 3.07 Å, none at 6.07 Å and all at 7.27 Å", "energy_meV_per_magnetic_atom": 156}]}, "ground_state": {"method": "r²SCAN+U", "program": "dft", "energy_above_hull_meV_per_atom": 10}, "notes_on_the_results": {"notes": ["By their coarse meshes of k-points, the list's energies can be several meV off.", "The crystal's relaxation began in space group C2/m with 19 atoms in the primitive cell, and didn't keep that symmetry.", "Spins are parallel out to 2.70 Å, and opposed in all of the V–V pairs at 3.09 Å. The spins form (1 0 −1) layers 2.3 Å apart, two up and two down.", "This is the lowest state found from 14 collinear starts. The list's distances and energies, per V, are from rougher runs with fewer k-points, on the structure to which parallel spins first relaxed. With the two compared states relaxed and with the full k-points, this state lies 4.5 meV per V below parallel spins. The order that is lowest in the list ends 17.4 meV per V above this one. It seems to lack the change of structure that this one has. So that difference may be no coupling of the spins, and the pattern of the opposed spins is in doubt. The list leaves out further states, from +1.5 up. In the list, the state at +156 is a metal.", "Parallel spins gain 13.7 meV per V by a distortion that changes the crystal's symmetry, to which an opposed order led, and the comparison allows for that."]}}